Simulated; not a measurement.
{"property": "formation energy of a set of charged defects, by several methods", "host": "CaS", "host_structure": "rock-salt", "defect": "Schottky pair", "definition": "The energy to make a vacancy of Ca and one of S, whose ions go to extend the crystal, with the defects far apart and fully charged.", "in_every_method": "The structures are r²SCAN's, in fixed supercells on the host's r²SCAN lattice, and the other methods' values are at those. A method shares the doubts of those that it builds on. There is no zero-point, thermal or spin–orbit term, and the two functionals have no added dispersion term. The supercells have no spin polarisation.", "check_against_measurements": "The measured energies were of five alkali halides and three fluorite-type fluorides, and are themselves unsure by 0.1 to 0.3 eV. None was of doubly charged defects, for which the error from the cell's size is likely to be several times as large.", "methods": [{"method": "r²SCAN", "program": "dft", "how": "Plane-wave PAW DFT at 520 eV, in 216 sites. The structures were relaxed with Γ alone, and the value is from single points with one mean-value k-point. It includes 0.89 eV for the periodic images, as point charges in r²SCAN's static permittivity of 10.8.", "known_error": "It missed 8 measured pair energies of halides by 0.20 eV on average (at worst 0.31 too low).", "formation_energy_eV": 5.53}, {"method": "HSE06", "program": "dft", "how": "r²SCAN's value, plus the change from r²SCAN to HSE06 in self-consistent single points, in 64 sites at 520 eV with one mean-value k-point.", "known_error": "It missed 8 measured pair energies of halides by 0.32 eV on average (at worst 0.52 too low).", "formation_energy_eV": 5.33}, {"method": "RPA+ on r²SCAN's orbitals", "program": "dft", "how": "r²SCAN's value, plus the change from r²SCAN to exact exchange with random-phase correlation and a local short-range correction, evaluated once on r²SCAN's orbitals. That is for the whole cell of 64 sites at 500 eV, without the cores' correlation, at the one k-point (½, ½, 0).", "known_error": "It missed 8 measured pair energies of halides by 0.12 eV on average (at worst 0.31 too high).", "formation_energy_eV": 5.83, "each_run_with_its_scf": ["15.5 minutes on 32 vCPUs, with 18 GiB", "13.0 minutes on 32 vCPUs, with 18 GiB", "14.8 minutes on 32 vCPUs, with 18 GiB"]}, {"method": "RPA+ on HSE06's orbitals", "program": "dft", "how": "HSE06's value, plus the change from HSE06 to exact exchange with random-phase correlation and a local short-range correction, evaluated once on HSE06's orbitals. That is for the whole cell of 64 sites at 500 eV, without the cores' correlation, at the one k-point (½, ½, 0).", "known_error": "It missed 8 measured pair energies of halides by 0.12 eV on average (at worst 0.31 too high).", "formation_energy_eV": 5.83, "each_run_with_its_scf": ["16.4 minutes on 32 vCPUs, with 21 GiB", "16.3 minutes on 32 vCPUs, with 21 GiB", "17.5 minutes on 32 vCPUs, with 21 GiB"]}, {"method": "CCSD(T) embedded in RPA+", "program": "dft", "how": "The value in RPA+ on HSE06's orbitals, plus the change when coupled cluster with singles, doubles and perturbative triples replaces it for 56 electrons on and around 1 Ca and 6 S, and in turn for 56 electrons on and around 1 S and 6 Ca in the perfect crystal, and for the same region with its defect, in the same cell and at the same k-point. It keeps about 8 to 11 virtual natural orbitals for each occupied one, with an MP2 correction for more. The rest of the crystal stays in RPA+. The change for the ions that go to extend the crystal is from its whole cubic cell at (½, ½, ½).", "known_error": "It missed 8 measured pair energies of halides by 0.26 eV on average (at worst 0.57 too low). That is further than RPA+ or r²SCAN, partly from its few virtual orbitals: 18 for each occupied one raised NaCl's by 0.27 eV, though 20 hardly moved LiF's.", "doubts": [], "formation_energy_eV": 5.5, "each_run_with_its_scf_and_rpa": ["55.2 minutes on 32 vCPUs, with 39 GiB", "38.1 minutes on 32 vCPUs, with 35 GiB", "41.3 minutes on 32 vCPUs, with 40 GiB", "35.8 minutes on 32 vCPUs, with 33 GiB", "0.2 minutes on 32 vCPUs, with 3 GiB", "10.7 minutes on 32 vCPUs, with 42 GiB"]}], "warnings_in_those_runs": {"correlation_precision": "With these settings, the correlated method runs partly below double precision."}, "structures": {"about": "r²SCAN's places in the smaller cell, in Å, of the atoms near the change, in the perfect crystal and then with each defect. A star marks CCSD(T)'s region.", "unit_cell_ang": [[5.696, 0.0, 0.0], [0.0, 5.696, 0.0], [0.0, 0.0, 5.696]], "supercell_ang": [[11.391, 0.0, 0.0], [0.0, 11.391, 0.0], [0.0, 0.0, 11.391]], "atoms": [["Ca* 0.00 0.00 0.00 → absent", "S* 2.85 0.00 0.00 → 2.95 0.00 0.00", "S* 0.00 0.00 2.85 → 0.00 0.00 2.95", "S* 0.00 2.85 0.00 → 0.00 2.95 0.00", "S* 0.00 0.00 -2.85 → 0.00 0.00 -2.96", "S* 0.00 -2.85 0.00 → 0.00 -2.95 0.00", "S* -2.85 0.00 0.00 → -2.95 0.00 0.00"], ["S* 0.00 0.00 0.00 → absent", "Ca* -2.85 0.00 0.00 → -3.05 0.00 0.00", "Ca* 0.00 0.00 2.85 → 0.00 0.00 3.05", "Ca* 0.00 2.85 0.00 → 0.00 3.05 0.00", "Ca* 0.00 0.00 -2.85 → 0.00 0.00 -3.05", "Ca* 0.00 -2.85 0.00 → 0.00 -3.05 0.00", "Ca* 2.85 0.00 0.00 → 3.05 0.00 0.00"]]}, "run_times": ["r²SCAN relaxation of the crystal, in the DFT code (8 atoms): 10 s on 16 vCPUs (AMD EPYC).", "r²SCAN relaxation, in the DFT code, 4 runs (63 to 215 atoms): 14 to 72 s each on 16 vCPUs (AMD EPYC).", "r²SCAN single point, in the DFT code, 6 runs (63 to 216 atoms): 9 to 93 s each on 16 vCPUs (AMD EPYC).", "HSE06 single point, in the DFT code, 3 runs (63 to 64 atoms): 43 to 52 s each on 16 vCPUs (AMD EPYC).", "RPA+ single point on r²SCAN's orbitals, in the DFT code, 3 runs (63 to 64 atoms): 780 to 933 s each on 32 vCPUs (AMD EPYC).", "RPA+ single point on HSE06's orbitals, in the DFT code, 4 runs (8 to 64 atoms): 16 to 1,049 s each on 32 vCPUs (AMD EPYC).", "CCSD(T) within RPA+ single point on HSE06's orbitals, in the DFT code, 5 runs (8 to 64 atoms): 644 to 3,311 s each on 32 vCPUs (AMD EPYC)."]}